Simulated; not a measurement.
{"formula": "C17H14NOP", "space_group": "P-1", "property": "Bader charges", "method": {"name": "r²SCAN+rVV10, with Bader's analysis of the density", "program": "our DFT code", "known_error": "In our tests on over 100 crystals, our DFT code's and VASP's mean charges of an element differed by 0.01 e in the median, and by about 0.3 e at most, in perchlorates, where our DFT code's match a calculation with all the electrons."}, "notes": ["Sites are numbered by element in the order of the structure's list, and are given only where an element's atoms differ by 0.05 e or more.", "A Bader charge is not an oxidation state: in a salt it's usually smaller, and in an alloy it also counts how the atoms share the space.", "Our own script averages the atoms' charges, and gives any maximum of the density on a bond between two like atoms of a non-metal or metalloid to those atoms.", "The remaining notes are on the crystal's structure and ground state.", "In a crystal of molecules, the gap in r²SCAN+rVV10 was typically 35 to 45% narrower than by G₀W₀ in our tests."], "structure": {"cell": {"a": 8.081, "b": 8.966, "c": 10.258, "alpha": 71.32, "beta": 74.7, "gamma": 79.04}, "sites": [["C", "2i", 0.0251, 0.2306, 0.3931], ["C", "2i", 0.0723, 0.3378, 0.1407], ["C", "2i", 0.0787, 0.8476, 0.1841], ["C", "2i", 0.0769, 0.7184, 0.8579], ["C", "2i", 0.1126, 0.6849, 0.2407], ["C", "2i", 0.1242, 0.3144, 0.2664], ["C", "2i", 0.124, 0.827, 0.6057], ["C", "2i", 0.1759, 0.801, 0.731], ["C", "2i", 0.1988, 0.9307, 0.0729], ["C", "2i", 0.2692, 0.604, 0.1883], ["C", "2i", 0.2935, 0.4598, 0.5094], ["C", "2i", 0.3172, 0.4093, 0.649], ["C", "2i", 0.3357, 0.3525, 0.4326], ["C", "2i", 0.3531, 0.8511, 0.0179], ["C", "2i", 0.3879, 0.6886, 0.0765], ["C", "2i", 0.3842, 0.2574, 0.7071], ["C", "2i", 0.436, 0.1469, 0.626], ["H", "2i", 0.0426, 0.0897, 0.775], ["H", "2i", 0.0172, 0.6201, 0.325], ["H", "2i", 0.0626, 0.21, 0.4919], ["H", "2i", 0.1155, 0.6995, 0.956], ["H", "2i", 0.1489, 0.4012, 0.0409], ["H", "2i", 0.1696, 0.0573, 0.0285], ["H", "2i", 0.1995, 0.8918, 0.506], ["H", "2i", 0.2436, 0.5806, 0.4634], ["H", "2i", 0.2918, 0.8453, 0.731], ["H", "2i", 0.2811, 0.4936, 0.7106], ["H", "2i", 0.4061, 0.2175, 0.813], ["H", "2i", 0.4447, 0.9132, 0.9279], ["H", "2i", 0.4382, 0.121, 0.4329], ["H", "2i", 0.5075, 0.6259, 0.0329], ["P", "2i", 0.3265, 0.3903, 0.2482], ["O", "2i", 0.4921, 0.9911, 0.3332], ["N", "2i", 0.4031, 0.202, 0.4921]], "relaxed_in": "r²SCAN+rVV10", "starting_structure": "a measured one from the Crystallography Open Database"}, "values": {"mean_charges_e": {"C": -0.03, "H": 0.1, "P": 1.72, "O": -1.26, "N": -1.35}, "charges_of_unlike_sites_e": {"C1": -0.03, "C2": -0.05, "C3": -0.04, "C4": -0.05, "C5": -0.05, "C6": -0.61, "C7": -0.05, "C8": -0.06, "C9": -0.04, "C10": -0.63, "C11": 0.01, "C12": -0.04, "C13": -0.11, "C14": -0.04, "C15": -0.05, "C16": -0.03, "C17": 1.37, "H1": 0.06, "H2": 0.06, "H3": 0.05, "H4": 0.06, "H5": 0.04, "H6": 0.06, "H7": 0.07, "H8": 0.08, "H9": 0.09, "H10": 0.08, "H11": 0.08, "H12": 0.09, "H13": 0.53, "H14": 0.05}, "mean_basin_volumes_Å3": {"C": 11.3, "H": 6.3, "P": 17.3, "O": 17.8, "N": 13.6}}, "ground_state": {"method": "r²SCAN+rVV10", "program": "our DFT code", "energy_above_hull_meV_per_atom": 213, "magnetic_order": "none"}, "notes_on_the_results": {"notes": ["The basins leave out 2% of the cell, where the density is under 0.001 electrons per bohr³."]}, "run_times": {"this_property": ["Our DFT code, r²SCAN+rVV10 single point with Bader charges (68 atoms, 75 k-points): 40 s on 16 vCPUs (AMD EPYC)."]}}